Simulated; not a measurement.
{"formula": "Au3InSb", "space_group": "Cmcm", "property": "optical response and colour of a metal", "method": {"name": "r²SCAN", "program": "dft", "known_error": "In our tests on 21 metals, its reflectance near 633 nm missed the measured one by 4 percentage points in the median, but by 19 to 28 in copper, TiN and AuAl₂, and in an earlier test by 38 in VN."}, "notes": ["The spectrum is that of independent particles, without local fields or spin–orbit coupling. The free electrons' damping isn't calculated, but taken as 0.1 eV. The transitions between bands are smeared by 0.1 eV, and their lifetimes, which would smooth peaks and dips, are left out.", "A reflectance is a flat surface's at normal incidence, and the colour is that of its mirror reflection in daylight. They and ε are means over polarisations. The film is free-standing and has that mean ε, and the sunlight is AM1.5G. The sphere is far smaller than the wavelength, and a value for a range is a mean over photon energy.", "r²SCAN puts the filled d bands of Au too high, so any transitions from them begin too low, in a true metal by some tenths of an eV.", "The lowest plasmon is taken as the first energy at which ε₁ rises through zero with an ε₂ under 2, or under 5 if that zero is sharp. The strongest peak of energy loss can lie far higher. Over 8 eV ε₁ often grazes zero, so the plasmon can be many eV wide, and another zero could have counted. Its energy hasn't been tested against measurement."], "values": {"unscreened_plasma_energy_of_free_electrons_eV": 4.81, "least_unscreened_plasma_energy_over_polarisations_eV": 3.38, "polarisation_of_plasmon_and_onset": "along a", "lowest_plasmon_eV": 10.51, "interband_onset_eV": null, "reflectance_percent": {"450 nm": 57, "550 nm": 61, "633 nm": 62, "650 nm": 62}, "permittivity_at_633_nm": {"ε1": -7.4, "ε2": 20}, "interband_ε2": {"0.5 eV": 34, "0.75 eV": 42, "1 eV": 36, "1.25 eV": 29, "1.5 eV": 28, "2 eV": 20, "3 eV": 10, "5 eV": 5.1}, "plasmonic_quality_−ε1/ε2_at_633_nm": 0.36, "colour_CIELAB": {"L*": 82, "a*": 1, "b*": 3, "C*": 3}, "sunlight_absorbed_by_an_opaque_piece_percent": 36, "daylight_through_a_10_nm_film_percent": 25, "width_of_hyperbolic_range_eV": 0.0, "absorption_of_a_small_sphere_in_water_um2_per_um3": {"400 to 700 nm": 18, "700 to 1350 nm": 4.5}, "mean_interband_ε2_from_800_to_2500_nm": 34}, "structure": {"cell": {"a": 4.26, "b": 15.475, "c": 7.203}, "sites": [["Au", "4c", 0, 0.0467, 0.25], ["Au", "8f", 0, 0.3478, 0.5607], ["In", "4c", 0, 0.2378, 0.25], ["Sb", "4c", 0, 0.4422, 0.25]], "relaxed_in": "r²SCAN", "starting_structure": "a calculated one from the Alexandria database"}, "ground_state": {"method": "r²SCAN", "program": "dft", "energy_above_hull_meV_per_atom": 40, "magnetic_order": "none"}, "notes_on_the_results": {"notes": ["The free electrons' plasma energy is 4.81 eV (5.6 along a, 5.1 along b and 3.4 along c). The plasmon is given for light polarised along a, where the crystal conducts best. With the transitions between bands, the lowest plasmon lies at 10.51 eV, where that polarisation's ε₁ rises through zero and ε₂, with the free electrons' part, is 1.8.", "For light polarised along a, the ε₂ of the transitions between bands is already over 1 at 0.3 eV, the lowest energy that is looked at, so no onset is given. A clear window, in which it stays under 1 just above the plasmon, is looked for only where the plasmon lies under 5 eV.", "At 633 nm, by axis, ε is −7.2 + 12i along a, −16 + 26i along b and 1.4 + 23i along c. Depending on the polarisation, it reflects 61% along a, 71% along b and 55% along c, a contrast of 16 points.", "The absorption of a small sphere of it in water has no strong, clear peak between 0.5 and 5 eV, but rises to 100 μm² per μm³ by 5 eV. The sphere's plasmon needs ε₁ near −3.5 and a small ε₂.", "From 0.56 eV to 2.10 eV, ε₁ is negative for one polarisation and positive for another. But to count as hyperbolic it has to be larger in size than ε₂ in both, and no such range is 0.05 eV wide. Within that stretch it comes nearest at 1.20 eV, where ε is −28 + 20i along a, −4.9 + 42i along b and 7.3 + 30i along c."]}, "run_times": {"this_property": ["r²SCAN single point with independent-particle optics (10 atoms, 240 k-points, 60-point k-mesh for the optics, 155 bands, k·p interpolation between the k-points): 2.5 min on 4 vCPUs (Intel Xeon)."]}}